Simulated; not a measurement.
{"formula": "Zr2FeRu", "space_group": "P4/mmm", "property": "magnetocrystalline anisotropy and orbital moments", "method": {"name": "r²SCAN with spin–orbit coupling, in the projected form, by second variation, summed by tetrahedra", "program": "dft", "known_error": "On 20 ferromagnetic metals in our tests, given their measured structures and orders, it had the measured easy direction for 16 and the anisotropy constant within a factor of two for 10, but another order can reverse its sign. r²SCAN has no unique form for spins that can tilt. On 60 random magnets with small cells, in the DFT code but with smearing, older PAW data and coarser k-meshes, the spin–orbit part in its multicollinear form, which we trust less, differed from the projected form's by a median of 21%, and had the other sign for 6. In the projected form, second variation came within 10% of self-consistent runs for 56 of the 58 of those that had both."}, "notes": ["The anisotropy is for 0 K, and includes the dipolar energy. We haven't tested the orbital moments against measurements.", "The remaining notes are on the crystal's structure and ground state.", "r²SCAN puts the magnetic metals Cr, Fe and Co too low in energy beside many of their compounds, so one that has been made can seem unstable, most of all where that element is among its competing phases.", "r²SCAN can give a metal moments that are too large, or that the real one lacks, and can choose the wrong order."], "values": {"anisotropy_constant_MJ_per_m3": -0.17, "anisotropy_energy_meV_per_magnetic_atom": -0.07, "easy_plane_at_right_angles_to": "c", "direction_is_clear_of_the_k_point_error": true, "orbital_moments_μB": {"spins along c": {"Fe": 0.025}, "spins along a": {"Fe": 0.027}}}, "structure": {"cell": {"a": 4.57, "c": 3.227}, "sites": [["Zr", "2e", 0, 0.5, 0.5], ["Fe", "1a", 0, 0, 0], ["Ru", "1c", 0.5, 0.5, 0]], "relaxed_in": "r²SCAN", "starting_structure": "a calculated one from the Alexandria database"}, "ground_state": {"method": "r²SCAN", "program": "dft", "energy_above_hull_meV_per_atom": 64, "magnetic_order": "antiferromagnetic"}, "notes_on_the_results": {"notes": ["In the calculated order, spins are parallel out to 3.23 Å, and opposed in all of the Fe–Fe pairs at 4.57 Å and in all at 5.59 Å. The real crystal's pattern can be another.", "Spin–orbit coupling is added to the collinear state by second variation. In r²SCAN the spin moments within atomic spheres are Fe ±1.67 μB.", "The spins lie in the plane at right angles to c. Along c they cost 0.070 meV per magnetic atom more, so K = −0.166 MJ/m³, to within about 0.018 from the k-points and how they are summed.", "In meV per magnetic atom, the energy along a less that along c is made of −0.065 from spin–orbit coupling in second variation with smearing, −0.014 from removing the smearing and +0.009 from the dipolar fields between the atoms (without a sample's shape). Half the change in each element's spin–orbit energy is Zr −0.026, Fe −0.002, Ru −0.037. That splits what two elements cause together equally between them, and would add up to the first part if second order were exact.", "Orbital moments are means over a site's atoms, projected on orthogonalised (Löwdin) atomic orbitals, in second variation, and positive where parallel to the atom's spin.", "The dipolar part is summed over the spin density of the run without spin–orbit coupling. It leaves out each atom's field on itself, taking an atom to be all the points that lie nearest to it. With touching spheres as the atoms, it would be +0.008 meV per magnetic atom, in place of +0.009.", "In its projected form, r²SCAN sees the spin density only along the direction that is being tested, so a tilt of the spins away from that direction has no exchange field.", "The finest k-mesh has 2,048 points. The directions' energies are summed on it by tetrahedra, which have no smearing but converge more slowly with the k-mesh. The density, the spin and orbital moments and the elements' shares have a Gaussian smearing of 0.1 eV. The PAW data and the cutoff, of 561 eV, are the defaults of the DFT code."]}, "run_times": {"this_property": ["r²SCAN single point (8 atoms, 256 k-points, spin-polarised): 33 s on 4 vCPUs (Intel Xeon).", "NumPy and SciPy, dipolar sum over the spin density: 7 s on 4 vCPUs (Intel Xeon).", "r²SCAN single point with force-theorem magnetic anisotropy, continued from the converged state (8 atoms, 256 k-points, 2,048-point k-mesh for the non-self-consistent bands, spin-polarised): 3.1 min on 4 vCPUs (Intel Xeon).", "Together these used 15 vCPU-minutes."]}}